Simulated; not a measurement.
{"formula": "C17H17BrN2", "space_group": "P-1", "property": "spin–orbit splittings at the band edges", "method": {"name": "r²SCAN with spin–orbit coupling", "program": "dft", "known_error": "In our tests on 11 semiconductors with no atom heavier than tellurium, r²SCAN's split-off energies were typically 5% under the measured ones (in Carrier and Wei, arXiv:cond-mat/0403409), while its gaps are usually too narrow, and its spin splittings have had only one test against measurement (Sakano et al., arXiv:1205.3005)."}, "notes": ["The bands, and so the gap, were made self-consistent with spin–orbit coupling, with no atom moved.", "The crystal has an inversion, which with time reversal keeps every level twofold, so no band's spins are split.", "Coordinates of k are in the reciprocal axes of the conventional cell.", "The remaining notes are on the crystal's structure and ground state.", "In a crystal of molecules, the gap in r²SCAN+rVV10 was typically 35 to 45% narrower than by G₀W₀ in our tests."], "structure": {"cell": {"a": 6.95, "b": 9.215, "c": 11.274, "alpha": 76.17, "beta": 73.39, "gamma": 86.02}, "sites": [["C", "2i", 0.0055, 0.0031, 0.1555], ["C", "2i", 0.054, 0.3764, 0.2573], ["C", "2i", 0.0677, 0.0608, 0.6172], ["C", "2i", 0.0574, 0.9271, 0.2644], ["C", "2i", 0.0814, 0.4573, 0.3413], ["C", "2i", 0.1186, 0.4324, 0.1263], ["C", "2i", 0.1695, 0.9125, 0.8368], ["C", "2i", 0.1689, 0.5971, 0.2899], ["C", "2i", 0.212, 0.5717, 0.0748], ["C", "2i", 0.2401, 0.973, 0.6076], ["C", "2i", 0.2314, 0.6545, 0.1584], ["C", "2i", 0.2515, 0.8386, 0.2552], ["C", "2i", 0.2897, 0.9006, 0.718], ["C", "2i", 0.358, 0.3293, 0.8209], ["C", "2i", 0.3925, 0.6469, 0.4056], ["C", "2i", 0.3997, 0.3063, 0.6855], ["C", "2i", 0.4533, 0.2141, 0.9102], ["H", "2i", -0.0165, 0.2675, 0.2947], ["H", "2i", 0.0309, 0.1213, 0.5315], ["H", "2i", 0.0356, 0.4103, 0.4431], ["H", "2i", 0.0957, 0.3671, 0.0634], ["H", "2i", 0.1035, 0.9945, 0.0638], ["H", "2i", 0.2113, 0.8575, 0.9223], ["H", "2i", 0.1952, 0.3229, 0.8637], ["H", "2i", 0.2685, 0.6122, -0.0273], ["H", "2i", 0.3344, 0.9625, 0.5153], ["H", "2i", 0.2892, 0.3704, 0.6416], ["H", "2i", 0.3641, 0.9071, 0.2665], ["H", "2i", 0.3736, 0.6866, 0.4925], ["H", "2i", 0.3709, 0.1895, 0.6906], ["H", "2i", 0.3824, 0.5251, 0.4338], ["H", "2i", 0.402, 0.4423, 0.8178], ["H", "2i", 0.3963, 0.1021, 0.9225], ["H", "2i", 0.4119, 0.2399, 1.0041], ["N", "2i", 0.2188, 0.698, 0.3543], ["N", "2i", 0.3248, 0.7962, 0.1312], ["Br", "2i", 0.4732, 0.2183, 0.2915]], "relaxed_in": "r²SCAN+rVV10", "starting_structure": "a measured one from the Crystallography Open Database"}, "values": {"r²SCAN_gap_without_the_coupling_eV": 3.39, "r²SCAN_gap_with_the_coupling_eV": 3.39, "valence_top_at": "zone-boundary point k = (0.5, 0, 0)", "conduction_bottom_at": "near k = (0, 0.5, 0.29)", "valence_spin_splitting_meV": 0, "valence_spin_splitting_coefficient_α_eV_Å": 0, "conduction_spin_splitting_meV": 0, "conduction_spin_splitting_coefficient_α_eV_Å": 0}, "ground_state": {"method": "r²SCAN+rVV10", "program": "dft", "energy_above_hull_meV_per_atom": 213, "magnetic_order": "none"}, "notes_on_the_results": {"notes": ["Without the coupling, neither edge is a threefold level that lies clear of the other bands, so no split-off energy is given."]}, "run_times": {"this_property": ["r²SCAN single point, 2 runs (74 atoms): 9 s (18 k-points) and 34 s (60 k-points) on 16 vCPUs (Intel Xeon).", "r²SCAN single point with band energies, 3 runs (74 atoms, 18 k-points): from 15 s (bands at 15 k-points) to 60 s (bands at 87 k-points) on 16 vCPUs (Intel Xeon), summing to 1.7 min.", "r²SCAN+SOC single point with band energies (74 atoms, 18 k-points, with a search for the band edges over many further k-points): 23 s on 16 vCPUs (AMD EPYC).", "Together these used 45 vCPU-minutes."]}}